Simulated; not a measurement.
{"formula": "Cs3UNp2Se6", "space_group": "C2/m", "property": "relaxed structure and formation energy", "method": {"name": "r²SCAN+rVV10", "program": "dft", "known_error": "On compounds of Pa to Cm in our tests, with or without rVV10, it missed over 50 measured formation enthalpies by 0.07 to 0.08 eV per atom and 147 volumes by 2.2% on average."}, "notes": ["A learned potential took the relaxation's first steps, and DFT finished it. No distortion of lower symmetry was looked for, except any that an order of spins or orbitals brings, so the crystal may be unstable against one.", "The values with spin–orbit coupling rest on a further run, with no atom moved and the spins started along c. All the others leave it out. With Pa to Cm we haven't tested the coupling's effect on the formation energy against measurement, and it can differ much between functionals and between programs.", "The hull is built from a list of measured and predicted phases of these elements, in the same method. Most of those were relaxed by a learned potential and then loosely by DFT, which in a few left the potential's cell as it was.", "In our tests the cohesive energies of Th to Cm missed by up to 1 eV per atom.", "A label such as Cs1 counts that element's sites, in the structure's order.", "The formation energy is relative to bcc Cs, α-U, α-Np and trigonal Se.", "Our list of phases has no other structure of this formula, so none was compared.", "A partly filled 5f shell has several states in r²SCAN, and a calculation can end in one that is up to 0.1 eV per atom above the lowest, with another gap and another ranking of the magnetic orders.", "The moments on uranium and neptunium are the spins alone, without the orbital moment, which opposes the spin and is usually as large or larger. The real moments on uranium and neptunium, and their order, may be quite different, or they may vanish.", "Uranium and neptunium have no stable isotopes, so this crystal is radioactive.", "With spin–orbit coupling a gap in r²SCAN+rVV10 is usually too narrow, so it needn't be nearer the real one than the gap without.", "r²SCAN+rVV10 can choose the wrong magnetic order, or give one to a crystal that really has none."], "caution": "Some of these results are doubtful; see the notes after them.", "structure": {"cell": {"a": 7.525, "b": 13.04, "c": 8.707, "beta": 106.86}, "sites": [["Cs", "2a", 0, 0, 0], ["Cs", "4g", 0, 0.3331, 0], ["U", "2d", 0, 0.5, 0.5], ["Np", "4h", 0, 0.1665, 0.5], ["Se", "4i", 0.2296, 0, 0.6908], ["Se", "8j", 0.2306, 0.3334, 0.6906]], "relaxed_in": "r²SCAN+rVV10", "before_relaxation": {"source": "a calculated one from the Alexandria database", "space_group": "C2/m", "cell": {"a": 7.448, "b": 12.902, "c": 8.767, "beta": 106.43}, "sites": [["Cs", "2a", 0, 0, 0], ["Cs", "4g", 0, 0.3325, 0], ["U", "2d", 0, 0.5, 0.5], ["Np", "4h", 0, 0.1666, 0.5], ["Se", "4i", 0.2318, 0, 0.6864], ["Se", "8j", 0.2271, 0.3348, 0.6859]]}}, "values": {"formation_energy_eV_per_atom": -1.745, "energy_above_hull_meV_per_atom": 0, "cohesive_energy_eV_per_atom": 4.61, "band_gap_eV": 0.18, "gap_is_direct": true, "least_direct_gap_eV": 0.18, "density_g_per_cm3": 6.44, "volume_Å3_per_atom": 34.07, "magnetic_order": "ferromagnetic", "kind_of_order_is_decided_in_this_method": false, "net_moment_μB_per_formula_unit": 11.0, "formation_energy_with_spin_orbit_eV_per_atom": -1.702, "band_gap_with_spin_orbit_eV": 0.0, "dimensions_of_bonding": 3, "is_polar": false, "nearest_neighbours_Å": {"Np–Se": 2.96, "U–Se": 2.97, "Cs–Se": 3.59}, "neighbours": {"Cs1": "6 Se (4 at 3.59 and 2 at 3.60 Å)", "Cs2": "6 Se (2 at 3.59 and 4 at 3.60 Å)", "U": "6 Se (4 at 2.97 and 2 at 2.98 Å) [USe₆ octahedron, angles 86 to 94°]", "Np": "6 Se (2 at 2.96 and 4 at 2.97 Å) [NpSe₆ octahedron, angles 86 to 94°]", "Se1": "2 Np at 2.96 Å, 1 U at 2.98 Å and 3 Cs at 3.60 Å", "Se2": "2 Np at 2.97 Å, 1 U at 2.97 Å and 3 Cs (2 at 3.59 and 1 at 3.60 Å)"}, "lowest_mixture_of_other_formulas": [{"formula": "CsNpSe2", "space_group": "P6_3/mmc", "share_of_atoms": 0.667, "formation_energy_eV_per_atom": -1.803, "structure_is_from": "Alexandria"}, {"formula": "CsUSe2", "space_group": "P6_3/mmc", "share_of_atoms": 0.333, "formation_energy_eV_per_atom": -1.624, "structure_is_from": "Alexandria"}], "energy_above_that_mixture_meV_per_atom": -2}, "notes_on_the_results": {"notes": ["Through its 6 Se, U shares edges with 6 Np. Through its 6 Se, Np shares edges with 3 U and 3 Np. That count leaves out Cs.", "The magnetic order is undecided, since an order that lay near or below parallel spins in rougher runs has no final run on this structure.", "Relaxing the crystal in its magnetic order failed or led to another order, so its structure is not its own minimum.", "The band gap is direct, at the zone-boundary point k = (0.5, 0.5, −0.5). Both edges of the gap belong to the majority spin. r²SCAN puts the filled 5f levels of uranium and neptunium too high and the empty ones too low, so the real gap may be much wider than r²SCAN's. Here k is in the reciprocal axes of the conventional cell.", "With spin–orbit coupling it has no gap, as the valence and conduction bands, of both spins together, overlap by at least 0.06 eV."]}, "run_times": {"relaxation_and_ground_state": ["The learned potential PET-OMat, first guess at the structure, which DFT may not use (12 atoms): 6 s on 4 vCPUs (AMD EPYC).", "r²SCAN+rVV10 single point (12 atoms, 3×3×3 k-mesh, spin-polarised): 3.5 min on 4 vCPUs (Intel Xeon).", "r²SCAN+rVV10 single point, 22 runs (spin-polarised): from 50 s (12 atoms, 100 k-points, light settings) to 61 min (24 atoms, 60 k-points) on 16 vCPUs, summing to 3.1 h.", "r²SCAN+rVV10 single point, 2 runs (24 atoms, 60 k-points, spin-polarised): 34 to 42 min each on 32 vCPUs (Intel Xeon).", "r²SCAN+rVV10 relaxation (12 atoms, 100 k-points, spin-polarised, 5 steps): 3.9 min on 16 vCPUs (Intel Xeon).", "r²SCAN+rVV10 relaxation, 4 runs (24 atoms, spin-polarised, 4 steps): from 28 min (24 k-points) to 56 min (60 k-points) on 32 vCPUs (Intel Xeon), summing to 3.0 h.", "r²SCAN+rVV10 relaxation, with its SCF unconverged, 4 runs (24 atoms, spin-polarised): from 4.4 min (24 k-points) to 20 min (60 k-points) on 16 vCPUs (Intel Xeon), summing to 40 min.", "r²SCAN+rVV10 single point, with its SCF unconverged, 2 runs (24 atoms, 60 k-points, spin-polarised): 15 to 17 min each on 16 vCPUs (Intel Xeon).", "r²SCAN+rVV10 single point with band energies, 3 runs (12 atoms, spin-polarised): from 6.7 min (100 k-points, bands at 204 k-points) to 17 min (100 k-points, bands at 77 k-points) on 16 vCPUs, summing to 32 min.", "r²SCAN+rVV10+SOC single point with band energies, with its SCF unconverged (12 atoms, 32 k-points, bands at 14 k-points): 54 min on 32 vCPUs (Intel Xeon).", "r²SCAN+rVV10+SOC single point with band energies (12 atoms, 32 k-points, bands at 14 k-points): 88 min on 32 vCPUs (Intel Xeon).", "Together these used 291 vCPU-hours."]}}